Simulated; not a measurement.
{"formula": "La3PtGa5O14", "space_group": "P321", "property": "band gap", "method": {"name": "HSE06, without phonons or spin–orbit coupling, but for the values that name the coupling", "program": "dft", "known_error": "We have no test on such crystals, and in our tests on nine compounds of Pd, Pt or Ir without moments, none an oxide, fluoride or chloride, HSE06 missed the measured gap by 0.3 eV on average, either way."}, "notes": ["If this gap lies between the filled and the empty d levels of Pt, excitations within that shell can absorb light far below it.", "HSE06's band edges were sought on its k-mesh, at points where the ground state's bands lie at or near their edges, and where its own levels pointed to a narrower gap. So a place that symmetry doesn't fix is usually taken from those bands, and is only rough.", "The change that spin–orbit coupling makes to the gap is from HSE06 made self-consistent with it.", "Coordinates of k are in the reciprocal axes of the conventional cell."], "structure": {"cell": {"a": 8.234, "c": 5.187}, "sites": [["La", "3e", 0.422, 0, 0], ["Pt", "1a", 0, 0, 0], ["Ga", "2d", "1/3", "2/3", 0.4695], ["Ga", "3f", 0.7567, 0, 0.5], ["O", "2d", "1/3", "2/3", 0.8178], ["O", "6g", 0.0833, 0.2217, 0.7605], ["O", "6g", 0.1472, 0.6893, 0.3044]], "relaxed_in": "r²SCAN", "starting_structure": "a guess, made by putting other elements into another crystal's structure, and relaxing or resizing it with learned potentials"}, "values": {"band_gap_eV": 4.17, "gap_type": "indirect", "valence_top_at": "H", "conduction_bottom_at": "near k = (0.29, 0.35, 0.28)", "least_direct_gap_eV": 4.26, "least_direct_gap_at": "near k = (0.32, 0.34, 0.44)", "band_gap_with_spin_orbit_eV": 4.06, "least_direct_gap_with_spin_orbit_eV": 4.18}, "ground_state": {"method": "r²SCAN", "program": "dft", "energy_above_hull_meV_per_atom": 0, "band_gap_eV": 2.81, "band_gap_with_spin_orbit_eV": 2.68, "magnetic_order": "none"}, "notes_on_the_results": {"notes": ["At their nearest, the two edges' k-points lie 0.26 Å⁻¹ apart."]}, "run_times": {"this_property": ["HSE06 single point with band energies, 2 runs (23 atoms): 91 s (16 k-points, bands at 5 k-points) and 2.1 min (36 k-points, bands at 4 k-points) on 16 vCPUs (AMD EPYC).", "HSE06+SOC single point with band energies (23 atoms, 16 k-points, bands at 5 k-points): 7.2 min on 32 vCPUs (AMD EPYC).", "Together these used 4.8 vCPU-hours."]}}